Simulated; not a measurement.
{"material": "amorphous Zr₆₅Ba₁₉Ti₁₆ oxide", "nominal_atomic_percent": {"Ba": 6.76, "O": 64.41, "Ti": 5.69, "Zr": 23.13}, "how_its_cells_were_made": "The learned potential PET-MAD-S 1.6 cooled 6 melts of about 99 atoms (starting temperature 3800 to 4300 K) at 84 to 95 K/ps, with its pressure corrected to DFT's, to 45% of their starting temperature, and then to 300 K in a few ps. VASP, in r²SCAN+rVV10 without spin, then relaxed each glass's atoms and volume at 0 K. Springs kept the hot anions from pairing. So fast a quench leaves more disorder than a real glass has, and the composition may really crystallise or unmix.", "cell": "Number 6 of 6. One cell's values scatter about the glass's.", "atoms_in_the_cell": {"Ba": 6, "O": 64, "Ti": 6, "Zr": 23}, "structure": {"method": "A learned potential's quench, last relaxed in r²SCAN+rVV10 by our DFT code.", "cubic_cell_side_angstrom": 11.025, "positions_angstrom": {"Ba": [[5.52, 8.21, 7.32], [4.41, 0.82, 6.97], [5.96, 1.9, 0.07], [10.58, 5.46, 0.63], [6.48, 9.79, 3.21], [3.6, 9.79, 10.4]], "O": [[3.17, 8.91, 8.01], [1.4, 1.39, 6.12], [5.76, 8.3, 0.54], [7.06, 2.86, 2.27], [5.76, 3.31, 6.13], [10.35, 7.21, 2.74], [4.33, 5.93, 8.8], [10.08, 10.72, 9.22], [7.85, 6.95, 6.64], [4.35, 3.24, 2.19], [6.01, 10.42, 8.87], [0.33, 4.28, 5.92], [5.97, 4.53, 3.95], [10.47, 10.9, 4.69], [6.63, 7.08, 9.55], [0.17, 7.53, 5.4], [1.06, 8.98, 3.12], [4.33, 8.26, 3.12], [8.47, 3.57, 5.94], [1.44, 1.91, 3.59], [3.29, 1.22, 0.3], [4.32, 2.87, 9.08], [10.88, 4.35, 3.16], [10.35, 0.42, 1.75], [8.4, 8.61, 1.79], [3.26, 7.32, 10.66], [3.0, 3.68, 6.87], [6.63, 6.95, 3.87], [6.15, 4.65, 0.01], [10.89, 9.14, 0.31], [3.05, 4.8, 4.04], [3.83, 2.08, 4.56], [8.24, 1.8, 9.61], [8.04, 10.57, 10.84], [0.4, 1.74, 9.83], [8.45, 8.75, 8.71], [3.18, 4.8, 10.85], [2.82, 7.52, 4.97], [8.8, 5.59, 4.47], [0.82, 6.97, 9.73], [4.79, 9.81, 5.27], [5.13, 5.98, 6.01], [1.37, 4.33, 9.23], [9.7, 2.35, 4.11], [2.07, 9.93, 5.62], [8.63, 10.24, 6.58], [9.98, 1.81, 7.29], [2.4, 0.91, 8.68], [9.8, 2.83, 0.74], [2.7, 10.8, 3.32], [8.18, 5.88, 1.78], [1.98, 6.31, 7.56], [4.72, 5.87, 1.93], [9.14, 7.14, 10.37], [8.8, 8.56, 4.35], [7.39, 1.35, 7.22], [5.15, 0.84, 2.52], [0.27, 9.36, 7.59], [7.13, 1.02, 4.53], [9.53, 4.61, 8.7], [1.67, 3.06, 1.29], [10.15, 6.96, 7.78], [1.78, 6.29, 2.31], [6.99, 4.72, 7.91]], "Ti": [[0.93, 7.27, 3.63], [9.93, 4.12, 4.7], [3.41, 9.32, 4.27], [2.5, 6.1, 9.52], [8.38, 7.04, 3.23], [1.21, 0.25, 4.68]], "Zr": [[1.85, 8.22, 6.78], [7.01, 5.16, 5.64], [2.93, 4.69, 1.82], [4.74, 4.26, 7.64], [6.59, 4.72, 1.95], [2.41, 2.55, 10.01], [0.51, 0.64, 8.01], [9.75, 1.01, 10.84], [8.33, 3.03, 7.97], [9.46, 8.37, 6.22], [10.32, 9.36, 2.16], [0.31, 5.2, 7.77], [10.5, 8.51, 9.43], [3.24, 1.5, 2.35], [10.84, 2.44, 2.38], [5.78, 2.4, 3.9], [7.59, 8.56, 10.87], [2.27, 3.28, 5.14], [4.49, 6.41, 4.04], [8.26, 6.34, 8.6], [5.08, 6.4, 10.79], [8.82, 1.05, 5.57], [7.9, 10.84, 8.55]]}}, "density": {"method": "The volume that VASP's r²SCAN+rVV10 gave after the learned potential's quench.", "known_error": "It was 4% from the measured density (root mean square) in 45 oxide glasses and dense films.", "g_per_cm3": 5.25}, "thermal_conductivity": {"method": "Calculated by the harmonic theory of Allen and Feldman, in r²SCAN+rVV10 without spin, by our plane-wave PAW DFT code. That relaxed the cell's atoms again at its volume, to 0.003 eV/Å, and found its force constants by perturbation theory, at 500 eV and Γ. They were interpolated to 4×4×4 wavevectors, with the long-ranged forces of the Born charges. A mode's diffusivity sums its couplings to the others by the heat flux, and we gave that sum's delta function a Gaussian's standard deviation of 1.1 meV, which is four spacings of the lower half of the modes. The modes have Bose–Einstein statistics, and the structure is frozen at every temperature. Anharmonicity, the long free paths of sound waves, any electrons' heat and a film's interfaces are left out.", "known_error": "It usually reads low, and it failed its check on films. For about 55 bulk oxide glasses at room temperature, it gave a median 0.8 of the measured value, and 0.65 to 1.1 for eight in ten. About a quarter of those were measured as diffusivities, which we multiplied by our own heat capacities. For 19 oxide and nitride films the median was 0.8 too, but that range was 0.5 to 1.6, and it predicted the changes between one laboratory's films no better than assuming none. In–Zn and In–Ga–Zn oxides read 0.45 to 0.75, and no oxide of Hf or Zr could be checked. Other temperatures are nearly unchecked, and the cold values can be much lower still, as Si₃N₄'s was at 100 K.", "at_300_k_w_per_m_k": 0.847, "along_x_y_and_z_at_300_k_w_per_m_k": [0.811, 0.883, 0.846], "by_temperature_w_per_m_k": {"100 K": 0.418, "150 K": 0.584, "200 K": 0.704, "250 K": 0.788, "300 K": 0.847, "400 K": 0.919, "500 K": 0.959, "600 K": 0.983}}, "dielectric_response": {"method": "Perturbation theory in r²SCAN+rVV10 by our DFT code, on a shifted 2×2×2 mesh, with the ions' part from the harmonic modes at Γ. One soft mode can dominate that part in a cell.", "known_error": "These weren't themselves checked against measurements. In 356 oxide cells both constants were a median 2% above those of a method in VASP, whose static constant erred by about 25% against measured oxides. That one was 1.6 to 1.8 times too high for five of nine films with much La or Zr, and only 0.4 to 0.6 of the four highest measured constants, those of Nb₂O₅, SrTa₂O₆, LaLuO₃ and a bismuth borate.", "electronic_dielectric_constant": 4.48, "static_dielectric_constant": 21.6, "mean_born_charges_e": {"Ba": 2.87, "O": -2.52, "Ti": 4.67, "Zr": 5.05}}, "run_times": ["r²SCAN+rVV10 relaxation, perturbation theory with a field and Allen–Feldman sums in our DFT code (99 atoms): 612 s on 16 vCPUs (AMD EPYC)."]}